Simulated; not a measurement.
{"formula": "Ba2CuSn2F14", "space_group": "C2/c", "property": "magnetic ground state among collinear orders", "method": {"name": "r²SCAN", "program": "dft", "known_error": "On insulators without a U in our tests, it told rightly whether a magnet has a net moment or is an antiferromagnet in 124 of 135, missed measured ordered moments by 0.4 μB on average, and gave an order to 9 of 22 that really have none. Its competing phases and elements may have used any of our builds. Put on one zero, their energies agreed within 0.13 meV per atom in nine of ten, but about one magnetic run in fifty ended in another state."}, "notes": ["The moments are spins alone, and a site's is that within a sphere whose radius is about 0.4 of its atom's shortest bond.", "A label such as F2 counts that element's sites, in the structure's order.", "The values with spin–orbit coupling rest on a further run, with no atom moved and the spins started along c. All the others leave it out."], "caution": "Some of these results are doubtful; see the notes after them.", "values": {"magnetic_order": "ferromagnetic", "kind_of_order_is_decided_in_this_method": false, "net_moment_μB_per_formula_unit": 1.0, "magnetisation_T": 0.04, "site_moments_μB": {"Cu": 0.74, "F2": 0.06, "F3": 0.04}, "with_spin_orbit": {"sizes_of_spin_moments_μB": {"Cu": 0.74}, "net_spin_moment_μB_per_formula_unit": 1.0}, "without_it_on_the_same_k_points": {"sizes_of_spin_moments_μB": {"Cu": 0.74}, "net_spin_moment_μB_per_formula_unit": 1.0}, "list_of_orders": [{"order": "spins opposed in all of the Cu–Cu pairs at 5.30 Å, half at 7.63 Å and all at 7.69 Å", "energy_meV_per_magnetic_atom": -0.1}, {"order": "spins opposed in all of the Cu–Cu pairs at 5.30 Å, half at 7.63 Å and none at 7.69 Å", "energy_meV_per_magnetic_atom": -0.1}, {"order": "spins opposed in all of the Cu–Cu pairs at 5.30 Å, none at 7.63 Å and half at 7.69 Å", "energy_meV_per_magnetic_atom": -0.1}, {"order": "spins opposed in all of the Cu–Cu pairs at 5.30 Å, all at 7.63 Å and half at 7.69 Å", "energy_meV_per_magnetic_atom": -0.1}, {"order": "parallel spins", "energy_meV_per_magnetic_atom": 0}]}, "structure": {"cell": {"a": 14.307, "b": 5.305, "c": 15.385, "beta": 91.82}, "sites": [["Ba", "8f", 0.1795, 0.4236, 0.1263], ["Cu", "4a", 0, 0, 0], ["Sn", "8f", 0.1203, 0.4743, 0.3728], ["F", "8f", 0.0071, 0.4294, 0.6566], ["F", "8f", 0.0569, 0.0795, 0.1031], ["F", "8f", 0.082, 0.3082, 0.4842], ["F", "8f", 0.1302, 0.1881, 0.2952], ["F", "8f", 0.1403, 0.2215, 0.9481], ["F", "8f", 0.1802, 0.3269, 0.7798], ["F", "8f", 0.2497, 0.104, 0.5854]], "relaxed_in": "r²SCAN", "starting_structure": "a calculated one from the Materials Project"}, "ground_state": {"method": "r²SCAN", "program": "dft", "energy_above_hull_meV_per_atom": 65}, "notes_on_the_results": {"notes": ["By their coarse meshes of k-points, the list's energies can be several meV off.", "The lowest orders that were compared lie within 1 meV per magnetic atom of each other, so in this method the crystal would order only below about 10 K, if at all, unless other pairs of spins couple more strongly.", "The magnetic order is undecided, since the lowest states are too close to rank with confidence. One of them has opposed spins and no net moment, and the values are for another.", "This is the lowest state found from 11 collinear starts. The list's distances and energies, per Cu, are from rougher runs with fewer k-points, on the structure relaxed from parallel spins. The differences below zero are too small for those runs to tell, and the lowest had no final run. In the rougher runs, an opposed order at −0.1 meV per Cu has a gap in r²SCAN that is 0.07 eV wider than parallel spins'. The list leaves out further states, from 0.0 up.", "Without a U, the gap in r²SCAN of a compound with moments on an open d shell can be several times too narrow."]}}